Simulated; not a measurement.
{"material": "amorphous SiO₂/largely crystalline HfO₂ with an oxide layer of 75% Lu and 25% Be", "family": "dipole layers between amorphous silica and largely crystalline hafnia", "design": {"dopant": "Lu", "codopant": "Be", "share": 25}, "added_cations_1e14_per_cm2": {"Be": 1.81, "Lu": 5.44}, "method": "Learned potentials made this structure. NEP89 quenched the two films, and PET-MAD relaxed them, and then, with every mass set to 25 u, melted the middle of the stack at 5000 K, held it at 3200 K for 4.5 ps, cooled it to 1400 K in 9 ps and then to 100 K, and relaxed it. r²SCAN at 500 eV (PAW, Γ point, dipole correction) then relaxed it for up to 12 steps, towards 0.12 eV/Å. Atoms tagged 0 stayed where the potentials put them, and those tagged 2 moved as one body. The undoped stacks' and crystalline oxides' values were calculated beforehand in the DFT code, with the same PAW files. A threshold shift is the vacuum step of a blank, which is the same stack with a layer of HfO₂, less this stack's.", "check_against_measurements": "This method missed its check: for six elements, differences between mean shifts were 0.32 V off, where 0.25 was allowed and predicting no change gives 0.44. That supports a large change's direction, and not its size. The other quantities are unchecked. No measured shift was compared for Be. No measured shift was compared for Lu.", "limits": "There is no silicon channel, gate metal or fixed charge, and the layer was put at the interface by hand. The potentials have no explicit long-range electrostatics. PET-MAD's energies favour large dipoles more than r²SCAN's do, so it probably exaggerates differences between layers. The slab's free faces can set its gap. The melt's height is fixed by an assumed volume for each oxide, which the added thickness mostly repeats.", "note": "This is one small glass. Its step scatters from glass to glass by 0.6 to 1.2 V, depending on the layer, so only the mean of many is a prediction. A state's shares are as the DFT code divides it among the atoms, and another division would give other shares.", "zero_of_the_shifts": "The blank only adds HfO₂ to HfO₂, which should shift nothing, yet its vacuum step lies 0.26 ± 0.05 V from that of the stack with no layer, for an unknown cause. So the zero of these shifts is unsure by about that much, and those from the blank were mostly more negative than the measured ones. This layer's mean shift is negative from the blank and positive from the stack with no layer, so the calculation doesn't show which way it moves a threshold.", "threshold_shift_of_all_cells_V": {"mean": -0.246, "standard_error": 0.077, "cells": 128, "mean_from_the_stack_with_no_layer": 0.019}, "r2SCAN": {"vacuum_step_hafnia_less_silica_eV": -1.732, "slab_gap_eV": 4.241, "highest_filled_state_shares": {"Si": 0.01, "O": 0.87, "Hf": 0.03, "Be": 0.0, "Lu": 0.09}, "lowest_empty_state_shares": {"Si": 0.0, "O": 0.39, "Hf": 0.61, "Be": 0.0, "Lu": 0.0}, "threshold_shift_V": 0.881, "largest_force_left_eV_per_angstrom": 0.107, "dopants": {"Be": {"effective_coordination_number": 2.96, "oxygen_bond_angstrom": 1.562, "share_of_its_oxygens_on_Si": 0.5, "share_of_its_oxygens_on_Hf": 0.5}, "Lu": {"effective_coordination_number": 4.97, "oxygen_bond_angstrom": 2.192, "share_of_its_oxygens_on_Si": 0.33, "share_of_its_oxygens_on_Hf": 0.67}}, "Si_O_Si_bridges": 43, "oxygens_on_one_Si": 10, "O_O_bonds": 0}, "structure_from_the_learned_potentials": {"cell_angstrom": [10.5, 10.5, 29.0], "elements": "Si O Si O O O O O O Si O O O O Si Si O Si O Si O O O O Si O Si Si O O Si O O Si Si Si O O O Si O Si O O O Si Si Si Si O O O O O O O O O O O Si Si O O Si O O Si O O O O O O O Hf Hf O O Hf O O O Hf O O Hf O Hf O O Hf O Hf O O Hf Hf O O Hf O O Hf O O O O Hf Hf Hf O O O O O Hf O Hf O O O O O O O O Hf Hf O O O Hf Hf Hf O O O O O O Hf Hf O O Be O O Be O Lu O Lu O O Lu Lu O O O Lu O Lu", "tags": "0001010000110101000111100111100111110110010100100001100100011101111000111121211111212121212121111122121121212222111221222221121112212212122212221111111111111111111", "positions_angstrom": [[9.522, 5.212, 6.662], [1.116, 10.161, 7.873], [8.882, 2.516, 6.656], [2.493, 8.741, 12.11], [2.77, 6.05, 5.83], [8.603, 3.174, 12.954], [8.828, 3.955, 5.878], [6.67, 3.954, 9.228], [2.35, 8.626, 5.948], [1.227, 9.735, 6.283], [0.153, 7.841, 13.091], [4.581, 9.757, 16.316], [7.623, 1.512, 6.388], [4.186, 8.341, 10.238], [9.323, 7.994, 6.602], [3.438, 4.44, 9.39], [2.025, 3.406, 5.567], [4.542, 7.228, 9.113], [2.175, 1.933, 7.618], [2.696, 8.978, 10.471], [7.115, 1.284, 13.544], [0.97, 1.892, 9.856], [2.478, 2.107, 12.137], [5.944, 7.46, 8.294], [6.15, 8.318, 6.914], [6.025, 2.039, 11.18], [9.37, 7.142, 12.304], [10.417, 8.124, 9.62], [2.63, 10.473, 9.816], [8.635, 5.38, 8.03], [1.447, 2.0, 6.161], [7.422, 8.828, 10.344], [8.198, 0.724, 11.043], [6.866, 0.887, 11.953], [9.421, 4.156, 11.981], [1.565, 2.859, 11.058], [1.71, 0.561, 5.44], [4.276, 3.095, 9.643], [2.021, 8.37, 14.709], [3.375, 7.465, 6.398], [9.518, 6.581, 5.82], [7.92, 2.54, 14.247], [7.717, 8.217, 6.494], [4.348, 5.747, 9.737], [3.365, 7.484, 8.024], [2.111, 4.739, 6.544], [1.78, 7.775, 13.204], [8.258, 4.146, 9.005], [6.875, 0.624, 7.555], [3.033, 4.495, 7.839], [9.944, 7.774, 8.108], [4.584, 1.676, 14.88], [0.34, 3.469, 11.889], [5.924, 9.937, 7.007], [8.842, 2.826, 8.253], [9.954, 9.634, 10.005], [4.935, 7.755, 5.943], [0.576, 4.932, 7.042], [10.242, 9.147, 5.914], [1.514, 8.052, 9.84], [8.382, 10.022, 9.936], [5.796, 2.648, 9.678], [5.98, 1.523, 8.547], [9.732, 7.136, 10.711], [2.132, 5.072, 14.602], [8.834, 4.294, 10.491], [6.18, 9.941, 12.307], [1.67, 0.915, 8.77], [10.326, 1.927, 6.284], [8.086, 10.448, 8.4], [2.18, 4.223, 10.362], [2.228, 6.175, 13.363], [4.861, 1.557, 19.891], [1.989, 3.57, 17.507], [1.402, 5.06, 23.555], [0.305, 7.723, 15.936], [8.407, 6.505, 22.025], [3.058, 1.215, 18.001], [8.577, 9.115, 19.087], [10.144, 7.99, 19.441], [7.414, 9.574, 15.728], [10.314, 9.456, 16.826], [6.65, 2.67, 21.549], [10.284, 2.737, 19.488], [1.395, 2.617, 23.493], [3.515, 4.174, 14.699], [3.15, 3.912, 23.132], [1.44, 6.714, 19.92], [6.652, 3.919, 23.136], [1.368, 1.48, 19.888], [4.905, 10.311, 23.552], [2.994, 2.753, 19.382], [10.148, 7.912, 21.534], [2.975, 8.094, 19.34], [8.35, 2.025, 19.787], [1.22, 9.303, 19.443], [1.377, 0.094, 17.662], [4.864, 0.377, 17.864], [6.655, 0.139, 21.739], [8.408, 10.317, 23.55], [6.474, 2.734, 19.361], [3.155, 5.383, 21.74], [3.317, 6.455, 18.069], [6.574, 8.6, 19.425], [10.151, 0.138, 21.728], [1.465, 4.075, 19.863], [3.15, 2.662, 21.544], [10.213, 1.438, 17.886], [4.905, 1.254, 22.03], [10.155, 9.166, 23.118], [1.402, 1.251, 22.017], [10.143, 2.666, 21.538], [1.09, 3.828, 14.542], [5.82, 2.29, 17.395], [8.654, 6.488, 19.849], [8.403, 2.624, 23.501], [4.905, 6.502, 22.028], [8.826, 2.007, 15.476], [3.156, 9.165, 23.122], [6.665, 7.918, 21.543], [3.158, 7.911, 21.539], [3.157, 0.135, 21.731], [4.899, 5.063, 23.56], [0.124, 6.905, 17.777], [5.303, 5.397, 16.423], [1.404, 7.869, 23.488], [4.612, 9.336, 19.226], [1.442, 5.367, 18.25], [5.382, 5.701, 18.391], [8.414, 7.874, 23.5], [6.654, 5.39, 21.746], [7.145, 4.594, 18.781], [8.402, 1.258, 22.023], [1.404, 6.497, 22.021], [5.192, 3.429, 15.742], [4.898, 2.62, 23.506], [4.629, 4.02, 19.213], [4.91, 7.87, 23.498], [8.404, 5.068, 23.557], [10.153, 5.384, 21.736], [5.022, 6.948, 19.951], [6.66, 9.167, 23.128], [10.15, 3.914, 23.128], [1.406, 10.311, 23.543], [2.447, 8.832, 17.398], [7.086, 8.702, 11.809], [6.85, 3.618, 14.801], [1.439, 1.169, 15.794], [8.582, 5.224, 18.937], [5.348, 7.96, 14.639], [0.213, 2.805, 16.209], [6.516, 7.438, 17.804], [7.126, 7.458, 15.648], [9.149, 7.009, 15.402], [1.759, 6.001, 15.927], [5.744, 10.105, 14.537], [2.623, 2.114, 14.193], [7.983, 7.845, 12.73], [9.837, 4.383, 18.328], [9.399, 5.581, 12.724], [3.711, 7.755, 15.99], [6.726, 0.01, 18.512], [8.489, 0.085, 17.242]]}, "structure_after_r2SCAN": {"cell_angstrom": [10.5, 10.5, 29.0], "elements": "Si O Si O O O O O O Si O O O O Si Si O Si O Si O O O O Si O Si Si O O Si O O Si Si Si O O O Si O Si O O O Si Si Si Si O O O O O O O O O O O Si Si O O Si O O Si O O O O O O O Hf Hf O O Hf O O O Hf O O Hf O Hf O O Hf O Hf O O Hf Hf O O Hf O O Hf O O O O Hf Hf Hf O O O O O Hf O Hf O O O O O O O O Hf Hf O O O Hf Hf Hf O O O O O O Hf Hf O O Be O O Be O Lu O Lu O O Lu Lu O O O Lu O Lu", "tags": "0001010000110101000111100111100111110110010100100001100100011101111000111121211111212121212121111122121121212222111221222221121112212212122212221111111111111111111", "positions_angstrom": [[9.522, 5.212, 6.662], [1.116, 10.161, 7.873], [8.882, 2.516, 6.656], [2.39, 9.036, 12.022], [2.77, 6.05, 5.83], [8.591, 3.364, 12.918], [8.828, 3.955, 5.878], [6.67, 3.954, 9.228], [2.35, 8.626, 5.948], [1.227, 9.735, 6.283], [-0.013, 8.141, 13.053], [4.39, 10.287, 16.221], [7.623, 1.512, 6.388], [4.164, 8.338, 10.243], [9.323, 7.994, 6.602], [3.422, 4.462, 9.383], [2.025, 3.406, 5.567], [4.542, 7.228, 9.113], [2.175, 1.933, 7.618], [2.697, 9.046, 10.405], [6.987, 1.584, 13.479], [0.96, 1.884, 9.862], [2.509, 2.217, 12.101], [5.944, 7.46, 8.294], [6.15, 8.318, 6.914], [6.005, 2.126, 11.139], [9.285, 7.276, 12.282], [10.406, 8.189, 9.603], [2.707, 10.525, 9.734], [8.635, 5.38, 8.03], [1.447, 2.0, 6.161], [7.397, 8.934, 10.377], [8.221, 0.831, 11.036], [6.88, 1.029, 11.917], [9.461, 4.292, 11.949], [1.549, 2.899, 11.017], [1.71, 0.561, 5.44], [4.241, 3.105, 9.609], [1.822, 8.864, 14.59], [3.375, 7.465, 6.398], [9.518, 6.581, 5.82], [7.716, 2.896, 14.149], [7.717, 8.217, 6.494], [4.348, 5.752, 9.742], [3.365, 7.484, 8.024], [2.111, 4.739, 6.544], [1.625, 8.165, 13.133], [8.258, 4.146, 9.005], [6.875, 0.624, 7.555], [3.033, 4.495, 7.839], [9.944, 7.774, 8.108], [4.419, 2.19, 14.868], [0.331, 3.496, 11.877], [5.924, 9.937, 7.007], [8.842, 2.826, 8.253], [9.955, 9.704, 9.992], [4.935, 7.755, 5.943], [0.576, 4.932, 7.042], [10.242, 9.147, 5.914], [1.506, 8.104, 9.813], [8.382, 10.095, 9.949], [5.764, 2.675, 9.634], [5.98, 1.523, 8.547], [9.683, 7.247, 10.703], [1.941, 5.552, 14.549], [8.865, 4.38, 10.465], [6.196, 10.106, 12.313], [1.67, 0.915, 8.77], [10.326, 1.927, 6.284], [8.086, 10.448, 8.4], [2.137, 4.269, 10.323], [2.118, 6.602, 13.296], [4.654, 2.231, 19.73], [1.661, 4.144, 17.401], [1.186, 5.803, 23.398], [0.062, 8.26, 15.778], [8.191, 7.248, 21.868], [2.827, 1.833, 17.856], [8.365, 9.78, 18.933], [9.937, 8.673, 19.278], [7.224, 9.993, 15.56], [10.112, 10.016, 16.64], [6.434, 3.412, 21.392], [10.072, 3.392, 19.329], [1.18, 3.359, 23.336], [3.325, 4.676, 14.68], [2.935, 4.655, 22.975], [1.239, 7.399, 19.764], [6.436, 4.662, 22.979], [1.16, 2.171, 19.764], [4.689, 11.054, 23.395], [2.774, 3.403, 19.22], [9.933, 8.655, 21.377], [2.781, 8.755, 19.183], [8.137, 2.694, 19.657], [1.013, 9.979, 19.302], [1.159, 0.689, 17.514], [4.648, 1.032, 17.682], [6.439, 0.882, 21.582], [8.192, 11.06, 23.393], [6.27, 3.41, 19.22], [2.939, 6.126, 21.583], [3.127, 7.08, 17.9], [6.361, 9.261, 19.236], [9.936, 0.881, 21.571], [1.268, 4.758, 19.733], [2.934, 3.405, 21.387], [9.997, 2.021, 17.771], [4.689, 1.996, 21.873], [9.939, 9.909, 22.961], [1.187, 1.993, 21.86], [9.928, 3.409, 21.381], [0.904, 4.319, 14.42], [5.631, 2.953, 17.266], [8.44, 7.18, 19.69], [8.187, 3.367, 23.344], [4.689, 7.244, 21.871], [8.529, 2.451, 15.475], [2.941, 9.907, 22.965], [6.449, 8.66, 21.386], [2.943, 8.653, 21.382], [2.941, 0.878, 21.574], [4.683, 5.806, 23.403], [-0.074, 7.544, 17.647], [5.225, 5.978, 16.258], [1.189, 8.612, 23.33], [4.398, 10.021, 19.074], [1.215, 6.007, 18.124], [5.166, 6.344, 18.242], [8.199, 8.616, 23.343], [6.438, 6.133, 21.589], [6.936, 5.269, 18.663], [8.187, 2.001, 21.866], [1.188, 7.24, 21.864], [5.063, 3.998, 15.593], [4.682, 3.362, 23.348], [4.403, 4.678, 19.056], [4.694, 8.613, 23.341], [8.188, 5.81, 23.4], [9.938, 6.127, 21.579], [4.806, 7.628, 19.785], [6.444, 9.91, 22.971], [9.935, 4.656, 22.971], [1.19, 11.054, 23.386], [2.238, 9.442, 17.268], [7.006, 8.817, 11.825], [6.66, 4.056, 14.521], [1.185, 1.729, 15.657], [8.363, 5.907, 18.789], [5.093, 8.457, 14.502], [-0.039, 3.38, 16.09], [6.295, 8.061, 17.644], [6.887, 7.863, 15.476], [8.937, 7.423, 15.35], [1.512, 6.509, 15.826], [5.533, 10.566, 14.448], [2.457, 2.599, 14.14], [7.849, 7.875, 12.715], [9.603, 5.048, 18.201], [9.48, 5.723, 12.694], [3.502, 8.313, 15.889], [6.514, 0.636, 18.28], [8.282, 0.637, 17.015]]}, "run_times": ["melt and quench of 2 cells with the learned potential PET-MAD, 64 runs (163 atoms): 2,660 to 5,688 s each on 4 vCPUs (AMD EPYC, Intel Xeon).", "r²SCAN relaxation, 128 runs (163 atoms): 134 to 571 s each on 16 vCPUs (AMD EPYC, Intel Xeon).", "HSE06 single point, 4 runs (163 atoms): 427 to 854 s each on 16 vCPUs (AMD EPYC, Intel Xeon)."]}